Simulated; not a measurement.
{"formula": "InCrF6", "space_group": "R-3", "property": "phonon spectrum", "method": {"name": "harmonic phonons by finite displacements in r²SCAN+U", "program": "The DFT code for the forces and phonopy 4.13 for the interpolation, with our own scripts for the force constants and sums", "known_error": "In our tests of r²SCAN on magnetic insulators, mostly with a U, the highest optical frequency at Γ, without any longitudinal shift, was typically 1% from the measured one and at worst 35% (17 crystals), and the entropy, which lacks the spins' part, up to 22% too low (4)."}, "notes": ["The force constants are from frozen waves at 4 distinct wavevectors, on a superlattice that is at least 10 Å across.", "The LO–TO splitting is from Born charges and ε∞ found by perturbation theory with PBEsol+U, on the crystal as relaxed in PBEsol+U, with a U of 2.8 eV on Cr, so the longitudinal modes and the highest frequency are less sure than the rest.", "The optical frequencies at Γ are without the shift of the longitudinal modes.", "The sums over the modes are given whether or not the crystal survives to each temperature, and leave out anharmonicity, thermal expansion and the spins' part.", "An instability between the calculated wavevectors could be missed, as could a weak one to a uniform strain.", "The Debye temperature is that of a Debye spectrum with the same mean frequency, and can lie far from the usual one, which rests on the sound waves.", "The dispersion's lines are in the reciprocal axes of the conventional cell, and run from Γ up to the wave that doubles the primitive cell. A point with * is interpolated, which is least sure for the lowest branches, and can make a real mode imaginary. At ζ = 0 the longitudinal modes have their shift for that direction.", "Wavevectors q are in the reciprocal axes of the conventional cell.", "The remaining notes are on the crystal's structure and ground state.", "In our tests on five chlorides and bromides, the gap in r²SCAN with a U was up to 1.5 eV too narrow. We have tested no fluoride, whose gap may be several eV too narrow.", "r²SCAN+U can choose the wrong magnetic order, or give one to a crystal that really has none."], "caution": "The crystal's structure or ground state is in some doubt; see the notes after the results.", "values": {"has_imaginary_modes": false, "highest_frequency_cm-1": 661, "optical_frequencies_at_gamma_cm-1": [136, 136, 163, 163, 170, 210, 210, 236, 248, 263, 301, 301, 381, 386, 386, 475, 475, 534, 536, 536, 621], "highest_longitudinal_frequency_at_gamma_cm-1": 659, "frequencies_at_zone_boundary_cm-1": {"q = (0, 1/2, 1)": [64, 66, 97, 132, 139, 156, 168, 172, 191, 214, 230, 243, 261, 272, 308, 383, 398, 420, 476, 535, 539, 548, 575, 601], "q = (1/2, 0, 1/2)": [83, 98, 115, 123, 128, 149, 162, 187, 191, 224, 231, 266, 281, 305, 327, 335, 356, 383, 502, 505, 517, 519, 619, 645], "q = (0, 0, 3/2)": [95, 95, 123, 124, 124, 167, 167, 168, 216, 216, 227, 243, 304, 304, 309, 354, 354, 364, 502, 502, 520, 520, 623, 661]}, "dispersion_cm-1": {"(ζ, 0, 0)": {"ζ = 0": [0, 0, 0, 136, 136, 163, 170, 175, 210, 226, 236, 248, 263, 301, 301, 381, 386, 397, 475, 475, 534, 536, 621, 648], "ζ = 3/8*": [65, 82, 98, 127, 130, 159, 165, 180, 196, 209, 246, 260, 264, 301, 318, 343, 378, 390, 489, 505, 521, 531, 618, 638], "ζ = 3/4*": [66, 91, 109, 128, 142, 153, 163, 179, 203, 220, 225, 251, 279, 298, 315, 355, 361, 399, 492, 503, 517, 541, 614, 639], "ζ = 9/8*": [71, 82, 105, 130, 137, 160, 166, 172, 212, 218, 227, 248, 287, 300, 305, 357, 376, 377, 487, 504, 523, 532, 619, 651], "ζ = 3/2": [64, 66, 97, 132, 139, 156, 168, 172, 191, 214, 230, 243, 261, 272, 308, 383, 398, 420, 476, 535, 539, 548, 575, 601]}, "(ζ, ζ, 0)": {"ζ = 0": [0, 0, 0, 136, 136, 163, 170, 175, 210, 226, 236, 248, 263, 301, 301, 381, 386, 397, 475, 475, 534, 536, 621, 648], "ζ = 1/6*": [45, 72, 82, 125, 135, 162, 173, 180, 197, 205, 251, 256, 264, 305, 313, 350, 372, 400, 484, 495, 523, 536, 620, 640], "ζ = 1/4*": [65, 89, 105, 125, 137, 154, 163, 172, 203, 209, 242, 261, 263, 309, 313, 334, 374, 403, 492, 503, 518, 538, 615, 632], "ζ = 1/3*": [81, 88, 98, 132, 136, 153, 163, 165, 204, 218, 228, 255, 267, 294, 306, 349, 389, 408, 494, 506, 525, 541, 606, 618], "ζ = 1/2": [64, 66, 97, 132, 139, 156, 168, 172, 191, 214, 230, 243, 261, 272, 308, 383, 398, 420, 476, 535, 539, 548, 575, 601]}, "(0, 0, ζ)": {"ζ = 0": [0, 0, 0, 136, 136, 163, 163, 198, 210, 210, 236, 261, 263, 301, 301, 381, 386, 386, 475, 475, 536, 536, 621, 659], "ζ = 3/8*": [33, 33, 44, 135, 135, 163, 163, 192, 212, 212, 236, 258, 271, 301, 301, 379, 381, 381, 479, 479, 534, 534, 622, 659], "ζ = 3/4*": [63, 63, 83, 133, 133, 164, 164, 182, 214, 214, 232, 252, 286, 302, 302, 370, 370, 374, 487, 487, 530, 530, 622, 660], "ζ = 9/8*": [85, 85, 111, 128, 128, 165, 165, 172, 216, 216, 228, 246, 302, 303, 303, 359, 359, 368, 497, 497, 524, 524, 623, 661], "ζ = 3/2": [95, 95, 123, 124, 124, 167, 167, 168, 216, 216, 227, 243, 304, 304, 309, 354, 354, 364, 502, 502, 520, 520, 623, 661]}}, "density_of_states": {"bin_width_cm-1": 40, "percent_of_modes": [0, 5, 7, 12, 10, 10, 9, 8, 3, 8, 2, 1, 8, 8, 1, 7, 1]}, "mean_frequency_cm-1": 301, "mean_frequency_by_element_cm-1": {"In": 182, "Cr": 343, "F": 313}, "debye_temperature_of_the_mean_frequency_K": 577, "widest_gap_cm-1": 55, "branch_groups": [{"branches": 18, "range_cm-1": [0, 420], "kinetic_energy_percent": {"F": 72, "In": 16, "Cr": 11}}, {"branches": 4, "range_cm-1": [475, 548], "kinetic_energy_percent": {"F": 80, "Cr": 18}}, {"branches": 2, "range_cm-1": [575, 661], "kinetic_energy_percent": {"F": 88, "Cr": 10}}], "zero_point_energy_meV_per_atom": 55.9, "vibrational_free_energy_meV_per_atom": {"50 K": 56, "100 K": 54, "200 K": 43, "298 K": 23, "600 K": -75, "1000 K": -262}, "vibrational_entropy_J_per_K_mol_atoms": {"50 K": 1.6, "100 K": 6.1, "200 K": 15.3, "298 K": 22.8, "600 K": 38.4, "1000 K": 50.7}, "isochoric_heat_capacity_J_per_K_mol_atoms": {"50 K": 3.7, "100 K": 9.6, "200 K": 17.0, "298 K": 20.4, "600 K": 23.6, "1000 K": 24.4}, "isochoric_specific_heat_at_298_K_J_per_g_K": 0.582, "mean_on_site_force_constant_N_per_m": {"In": 334, "Cr": 451, "F": 141}, "rms_displacement_along_one_axis_at_298_K_Å": {"In": 0.081, "Cr": 0.077, "F": 0.111}, "rms_displacement_along_one_axis_at_0_K_Å": {"In": 0.035, "Cr": 0.039, "F": 0.063}, "rms_displacement_by_axis_at_298_K_Å": {"In": {"c": 0.077, "perpendicular to c": 0.083}, "Cr": {"c": 0.073, "perpendicular to c": 0.079}, "F": {"c": 0.115, "perpendicular to c": 0.11}}}, "structure": {"cell": {"a": 5.101, "c": 13.919}, "sites": [["In", "3a", 0, 0, 0], ["Cr", "3b", 0, 0, 0.5], ["F", "18f", 0.0171, 0.3747, 0.2466]], "relaxed_in": "r²SCAN+U (U = 1 eV on Cr)", "starting_structure": "a calculated one, made by putting other elements into a structure from the Materials Project or the Crystallography Open Database and relaxing it with the learned potential PET-OMat"}, "ground_state": {"method": "r²SCAN+U", "program": "dft", "energy_above_hull_meV_per_atom": 0, "magnetic_order": "ferromagnetic", "kind_of_order_is_decided_in_this_method": false}, "notes_on_the_results": {"notes": ["The zone's boundary is listed only where a wave doubles the cell. The softest mode there has 47% of its kinetic energy on In, 34% on F and 20% on Cr, and moves the atoms mostly perpendicular to c.", "The forces are those of its calculated ferromagnetic order at 0 K.", "The remaining notes are on the crystal's structure and ground state.", "The magnetic order is undecided, since the lowest states are too close to rank with confidence.", "The gap depends on the order: in r²SCAN+U and on the same k-points, another state, with opposed spins and no net moment, has a gap that is 0.21 eV wider."]}, "run_times": {"this_property": ["r²SCAN+U single point, 11 runs (8 atoms, 128 k-points, spin-polarised): 11 to 25 s each on 4 vCPUs (AMD EPYC), summing to 4.0 min.", "r²SCAN+U single point, 32 runs (16 atoms, 64 k-points, spin-polarised): 12 to 15 s each on 16 vCPUs (AMD EPYC), summing to 7.0 min.", "PBEsol+U single point, 2 runs (8 atoms, spin-polarised): 7 s (98 k-points) and 10 s (7×7×7 k-mesh) on 4 vCPUs (AMD EPYC).", "PBEsol+U relaxation (8 atoms, 98 k-points, spin-polarised, 7 steps): 13 s on 4 vCPUs (AMD EPYC).", "PBEsol+U single point with band energies, 2 runs (8 atoms, 7×7×7 k-mesh, spin-polarised): 10 s (bands at 7 k-points) and 20 s (bands at 92 k-points) on 4 vCPUs (AMD EPYC).", "PBEsol+U DFPT permittivity and Born charges with their ground state (8 atoms, 162 k-points, further k-points of its own for the field's response, spin-polarised): 12 s on 16 vCPUs (AMD EPYC).", "phonopy, phonon spectrum and thermal properties from given force constants (8 atoms): 4 s on 4 vCPUs (AMD EPYC).", "phonopy, phonon density of states from given force constants (8 atoms): 2 s on 4 vCPUs (AMD EPYC).", "phonopy, phonon dispersion from given force constants (8 atoms): 2 s on 4 vCPUs (AMD EPYC).", "Together these used 2.3 vCPU-hours."]}}